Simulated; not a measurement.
{"formula": "C7H3N2O6Rb", "space_group": "C2/c", "property": "infrared spectrum", "method": {"name": "r²SCAN+rVV10, from the harmonic vibrations at Γ and the Born charges, with the response to a field in r²SCAN", "program": "dft", "known_error": "In our tests of r²SCAN on 200 measured infrared and Raman lines of 41 crystals, half of the frequencies were within 1.6% and nine in ten within 7%, soft ones worst, but no intensity was compared with a measurement."}, "notes": ["By symmetry, the optical modes are 26Ag + 31Bg, seen in Raman spectra alone; and 25Au + 29Bu, seen in infrared spectra alone.", "Only a few kinds of bond are examined in naming a mode's motion, so it may also stretch others.", "The lines are at their harmonic, transverse frequencies. Stability away from Γ wasn't calculated. Intensities are areas, averaged over directions and for a mole of the formula as it's written. A relative one has the largest as 100, and is null where symmetry forbids the line. Brackets give the direction of the field that is absorbed. Only the main shares of the kinetic energy are given.", "Harmonic stretches of bonds to H lie several per cent above the real ones.", "The remaining notes are on the crystal's structure and ground state.", "The gap in r²SCAN+rVV10 is typically 20 to 30% too narrow, by our tests."], "caution": "Some of these results are doubtful; see the notes after them.", "values": {"infrared_active_lines": 54, "strongest_line_cm-1": 1338, "its_intensity_km_per_mol": 1046, "total_intensity_km_per_mol": 4558, "highest_polar_longitudinal_frequency_cm-1": 3220, "lines": [{"frequency_cm-1": 19, "symmetry": "Bg", "relative_intensity": null, "raman_active": true, "kinetic_energy": "Rb 45%, O 39%"}, {"frequency_cm-1": 30, "symmetry": "Bu (⊥ b)", "relative_intensity": 0, "raman_active": false, "kinetic_energy": "O 58%, Rb 20%", "motion": "turns C₇H₃O₆N₂ groups"}, {"frequency_cm-1": 37, "symmetry": "Bg", "relative_intensity": null, "raman_active": true, "kinetic_energy": "O 40%, C 27%, Rb 21%", "motion": "shifts C₇H₃O₆N₂ groups"}, {"frequency_cm-1": 65, "symmetry": "Ag", "relative_intensity": null, "raman_active": true, "kinetic_energy": "O 35%, Rb 29%, C 26%", "motion": "shifts C₇H₃O₆N₂ groups"}, {"frequency_cm-1": 70, "symmetry": "Bg", "relative_intensity": null, "raman_active": true, "kinetic_energy": "O 61%", "motion": "turns C₇H₃O₆N₂ groups"}, {"frequency_cm-1": 74, "symmetry": "Bu (⊥ b)", "relative_intensity": 0, "raman_active": false, "kinetic_energy": "Rb 55%, C 25%"}, {"frequency_cm-1": 81, "symmetry": "Ag", "relative_intensity": null, "raman_active": true, "kinetic_energy": "O 92%", "motion": "bends C₇H₃O₆N₂ groups"}, {"frequency_cm-1": 86, "symmetry": "Au (∥ b)", "relative_intensity": 0, "raman_active": false, "kinetic_energy": "O 97%", "motion": "bends C₇H₃O₆N₂ groups"}, {"frequency_cm-1": 94, "symmetry": "Bu (⊥ b)", "relative_intensity": 1, "raman_active": false, "kinetic_energy": "O 44%, Rb 30%, C 20%"}, {"frequency_cm-1": 99, "symmetry": "Bg", "relative_intensity": null, "raman_active": true, "kinetic_energy": "Rb 55%, O 33%"}, {"frequency_cm-1": 105, "symmetry": "Bg", "relative_intensity": null, "raman_active": true, "kinetic_energy": "O 81%", "motion": "bends C₇H₃O₆N₂ groups"}, {"frequency_cm-1": 105, "symmetry": "Ag", "relative_intensity": null, "raman_active": true, "kinetic_energy": "Rb 66%, O 18%"}, {"frequency_cm-1": 106, "symmetry": "Bg", "relative_intensity": null, "raman_active": true, "kinetic_energy": "O 40%, Rb 36%, C 16%"}, {"frequency_cm-1": 110, "symmetry": "Au (∥ b)", "relative_intensity": 3, "raman_active": false, "kinetic_energy": "Rb 60%, O 25%"}, {"frequency_cm-1": 112, "symmetry": "Bu (⊥ b)", "relative_intensity": 1, "raman_active": false, "kinetic_energy": "O 85%", "motion": "bends C₇H₃O₆N₂ groups"}, {"frequency_cm-1": 123, "symmetry": "Bu (⊥ b)", "relative_intensity": 5, "raman_active": false, "kinetic_energy": "O 63%, C 33%", "motion": "bends C₇H₃O₆N₂ groups"}, {"frequency_cm-1": 130, "symmetry": "Ag", "relative_intensity": null, "raman_active": true, "kinetic_energy": "O 79%", "motion": "bends C₇H₃O₆N₂ groups"}, {"frequency_cm-1": 132, "symmetry": "Bu (⊥ b)", "relative_intensity": 0, "raman_active": false, "kinetic_energy": "O 47%, Rb 24%, C 20%"}, {"frequency_cm-1": 133, "symmetry": "Bg", "relative_intensity": null, "raman_active": true, "kinetic_energy": "O 59%, Rb 21%"}, {"frequency_cm-1": 133, "symmetry": "Au (∥ b)", "relative_intensity": 0, "raman_active": false, "kinetic_energy": "O 77%"}, {"frequency_cm-1": 155, "symmetry": "Ag", "relative_intensity": null, "raman_active": true, "kinetic_energy": "O 82%", "motion": "bends C₇H₃O₆N₂ groups"}, {"frequency_cm-1": 156, "symmetry": "Au (∥ b)", "relative_intensity": 0, "raman_active": false, "kinetic_energy": "O 83%", "motion": "bends C₇H₃O₆N₂ groups"}, {"frequency_cm-1": 165, "symmetry": "Bg", "relative_intensity": null, "raman_active": true, "kinetic_energy": "C 73%, O 23%", "motion": "bends C₇H₃O₆N₂ groups"}, {"frequency_cm-1": 178, "symmetry": "Au (∥ b)", "relative_intensity": 0, "raman_active": false, "kinetic_energy": "O 75%, C 17%", "motion": "bends C₇H₃O₆N₂ groups"}, {"frequency_cm-1": 180, "symmetry": "Ag", "relative_intensity": null, "raman_active": true, "kinetic_energy": "O 76%, C 16%", "motion": "bends C₇H₃O₆N₂ groups"}, {"frequency_cm-1": 182, "symmetry": "Bu (⊥ b)", "relative_intensity": 4, "raman_active": false, "kinetic_energy": "O 77%", "motion": "bends C₇H₃O₆N₂ groups"}, {"frequency_cm-1": 182, "symmetry": "Bg", "relative_intensity": null, "raman_active": true, "kinetic_energy": "O 83%", "motion": "bends C₇H₃O₆N₂ groups"}, {"frequency_cm-1": 218, "symmetry": "Bu (⊥ b)", "relative_intensity": 0, "raman_active": false, "kinetic_energy": "C 70%, O 17%", "motion": "bends C₇H₃O₆N₂ groups"}, {"frequency_cm-1": 222, "symmetry": "Bg", "relative_intensity": null, "raman_active": true, "kinetic_energy": "C 76%", "motion": "bends C₇H₃O₆N₂ groups"}, {"frequency_cm-1": 227, "symmetry": "Ag", "relative_intensity": null, "raman_active": true, "kinetic_energy": "C 62%, O 26%", "motion": "bends C₇H₃O₆N₂ groups"}, {"frequency_cm-1": 246, "symmetry": "Au (∥ b)", "relative_intensity": 0, "raman_active": false, "kinetic_energy": "C 67%, O 20%", "motion": "bends C₇H₃O₆N₂ groups"}, {"frequency_cm-1": 321, "symmetry": "Bu (⊥ b)", "relative_intensity": 0, "raman_active": false, "kinetic_energy": "O 64%, C 29%", "motion": "bends C₇H₃O₆N₂ groups"}, {"frequency_cm-1": 323, "symmetry": "Bg", "relative_intensity": null, "raman_active": true, "kinetic_energy": "O 63%, C 31%", "motion": "bends C₇H₃O₆N₂ groups"}, {"frequency_cm-1": 345, "symmetry": "Au (∥ b)", "relative_intensity": 1, "raman_active": false, "kinetic_energy": "O 76%", "motion": "bends C₇H₃O₆N₂ groups"}, {"frequency_cm-1": 346, "symmetry": "Ag", "relative_intensity": null, "raman_active": true, "kinetic_energy": "O 77%", "motion": "bends C₇H₃O₆N₂ groups"}, {"frequency_cm-1": 370, "symmetry": "Au (∥ b)", "relative_intensity": 2, "raman_active": false, "kinetic_energy": "O 60%, C 28%", "motion": "bends C₇H₃O₆N₂ groups"}, {"frequency_cm-1": 372, "symmetry": "Ag", "relative_intensity": null, "raman_active": true, "kinetic_energy": "O 59%, C 29%", "motion": "bends C₇H₃O₆N₂ groups"}, {"frequency_cm-1": 380, "symmetry": "Bu (⊥ b)", "relative_intensity": 0, "raman_active": false, "kinetic_energy": "O 60%, C 26%", "motion": "bends C₇H₃O₆N₂ groups"}, {"frequency_cm-1": 380, "symmetry": "Bg", "relative_intensity": null, "raman_active": true, "kinetic_energy": "O 59%, C 26%", "motion": "bends C₇H₃O₆N₂ groups"}, {"frequency_cm-1": 459, "symmetry": "Bu (⊥ b)", "relative_intensity": 1, "raman_active": false, "kinetic_energy": "C 72%", "motion": "bends C₇H₃O₆N₂ groups"}, {"frequency_cm-1": 464, "symmetry": "Bg", "relative_intensity": null, "raman_active": true, "kinetic_energy": "C 71%", "motion": "bends C₇H₃O₆N₂ groups"}, {"frequency_cm-1": 467, "symmetry": "Au (∥ b)", "relative_intensity": 0, "raman_active": false, "kinetic_energy": "C 64%", "motion": "bends C₇H₃O₆N₂ groups"}, {"frequency_cm-1": 472, "symmetry": "Ag", "relative_intensity": null, "raman_active": true, "kinetic_energy": "C 63%", "motion": "bends C₇H₃O₆N₂ groups"}, {"frequency_cm-1": 541, "symmetry": "Bu (⊥ b)", "relative_intensity": 2, "raman_active": false, "kinetic_energy": "C 50%, O 41%", "motion": "bends C₇H₃O₆N₂ groups"}, {"frequency_cm-1": 542, "symmetry": "Bg", "relative_intensity": null, "raman_active": true, "kinetic_energy": "C 50%, O 40%", "motion": "bends C₇H₃O₆N₂ groups"}, {"frequency_cm-1": 543, "symmetry": "Au (∥ b)", "relative_intensity": 2, "raman_active": false, "kinetic_energy": "O 45%, C 38%", "motion": "bends C₇H₃O₆N₂ groups"}, {"frequency_cm-1": 545, "symmetry": "Ag", "relative_intensity": null, "raman_active": true, "kinetic_energy": "O 44%, C 39%", "motion": "bends C₇H₃O₆N₂ groups"}, {"frequency_cm-1": 607, "symmetry": "Bu (⊥ b)", "relative_intensity": 0, "raman_active": false, "kinetic_energy": "C 51%, O 29%", "motion": "bends C₇H₃O₆N₂ groups"}, {"frequency_cm-1": 608, "symmetry": "Bg", "relative_intensity": null, "raman_active": true, "kinetic_energy": "C 50%, O 29%", "motion": "bends C₇H₃O₆N₂ groups"}, {"frequency_cm-1": 665, "symmetry": "Bu (⊥ b)", "relative_intensity": 0, "raman_active": false, "kinetic_energy": "C 62%, H 28%", "motion": "bends C₇H₃O₆N₂ groups"}, {"frequency_cm-1": 666, "symmetry": "Bg", "relative_intensity": null, "raman_active": true, "kinetic_energy": "C 63%, H 27%", "motion": "bends C₇H₃O₆N₂ groups"}, {"frequency_cm-1": 724, "symmetry": "Au (∥ b)", "relative_intensity": 8, "raman_active": false, "kinetic_energy": "C 54%, O 44%", "motion": "bends C₇H₃O₆N₂ groups"}, {"frequency_cm-1": 724, "symmetry": "Ag", "relative_intensity": null, "raman_active": true, "kinetic_energy": "C 53%, O 44%", "motion": "bends C₇H₃O₆N₂ groups"}, {"frequency_cm-1": 733, "symmetry": "Bu (⊥ b)", "relative_intensity": 11, "raman_active": false, "kinetic_energy": "N 39%, C 29%, O 22%", "motion": "bends C₇H₃O₆N₂ groups"}, {"frequency_cm-1": 735, "symmetry": "Bg", "relative_intensity": null, "raman_active": true, "kinetic_energy": "C 33%, N 32%, O 27%", "motion": "bends C₇H₃O₆N₂ groups"}, {"frequency_cm-1": 743, "symmetry": "Bu (⊥ b)", "relative_intensity": 9, "raman_active": false, "kinetic_energy": "C 41%, O 33%, N 21%", "motion": "bends C₇H₃O₆N₂ groups"}, {"frequency_cm-1": 747, "symmetry": "Bg", "relative_intensity": null, "raman_active": true, "kinetic_energy": "C 33%, N 31%, O 28%", "motion": "bends C₇H₃O₆N₂ groups"}, {"frequency_cm-1": 780, "symmetry": "Ag", "relative_intensity": null, "raman_active": true, "kinetic_energy": "N 62%, C 23%", "motion": "bends C₇H₃O₆N₂ groups"}, {"frequency_cm-1": 781, "symmetry": "Au (∥ b)", "relative_intensity": 0, "raman_active": false, "kinetic_energy": "N 62%, C 23%", "motion": "bends C₇H₃O₆N₂ groups"}, {"frequency_cm-1": 800, "symmetry": "Bg", "relative_intensity": null, "raman_active": true, "kinetic_energy": "C 75%", "motion": "bends C₇H₃O₆N₂ groups"}, {"frequency_cm-1": 800, "symmetry": "Bu (⊥ b)", "relative_intensity": 2, "raman_active": false, "kinetic_energy": "C 71%", "motion": "bends C₇H₃O₆N₂ groups"}, {"frequency_cm-1": 829, "symmetry": "Au (∥ b)", "relative_intensity": 0, "raman_active": false, "kinetic_energy": "O 67%, C 18%", "motion": "bends C₇H₃O₆N₂ groups"}, {"frequency_cm-1": 832, "symmetry": "Ag", "relative_intensity": null, "raman_active": true, "kinetic_energy": "O 68%, C 18%", "motion": "bends C₇H₃O₆N₂ groups"}, {"frequency_cm-1": 929, "symmetry": "Ag", "relative_intensity": null, "raman_active": true, "kinetic_energy": "C 51%, O 39%"}, {"frequency_cm-1": 930, "symmetry": "Au (∥ b)", "relative_intensity": 3, "raman_active": false, "kinetic_energy": "C 51%, O 39%", "motion": "stretches C–C"}, {"frequency_cm-1": 934, "symmetry": "Bu (⊥ b)", "relative_intensity": 5, "raman_active": false, "kinetic_energy": "O 40%, C 39%, N 16%", "motion": "stretches C–N"}, {"frequency_cm-1": 936, "symmetry": "Bg", "relative_intensity": null, "raman_active": true, "kinetic_energy": "O 41%, C 39%, N 16%", "motion": "stretches C–N"}, {"frequency_cm-1": 943, "symmetry": "Bu (⊥ b)", "relative_intensity": 1, "raman_active": false, "kinetic_energy": "H 63%, C 32%", "motion": "bends C₇H₃O₆N₂ groups"}, {"frequency_cm-1": 943, "symmetry": "Bg", "relative_intensity": null, "raman_active": true, "kinetic_energy": "H 62%, C 33%", "motion": "bends C₇H₃O₆N₂ groups"}, {"frequency_cm-1": 956, "symmetry": "Bg", "relative_intensity": null, "raman_active": true, "kinetic_energy": "H 58%, C 41%", "motion": "bends C₇H₃O₆N₂ groups"}, {"frequency_cm-1": 957, "symmetry": "Bu (⊥ b)", "relative_intensity": 2, "raman_active": false, "kinetic_energy": "H 55%, C 43%", "motion": "bends C₇H₃O₆N₂ groups"}, {"frequency_cm-1": 976, "symmetry": "Ag", "relative_intensity": null, "raman_active": true, "kinetic_energy": "H 70%, C 29%", "motion": "bends C₇H₃O₆N₂ groups"}, {"frequency_cm-1": 976, "symmetry": "Au (∥ b)", "relative_intensity": 1, "raman_active": false, "kinetic_energy": "H 71%, C 28%", "motion": "bends C₇H₃O₆N₂ groups"}, {"frequency_cm-1": 1015, "symmetry": "Ag", "relative_intensity": null, "raman_active": true, "kinetic_energy": "C 91%"}, {"frequency_cm-1": 1017, "symmetry": "Au (∥ b)", "relative_intensity": 0, "raman_active": false, "kinetic_energy": "C 91%"}, {"frequency_cm-1": 1080, "symmetry": "Bu (⊥ b)", "relative_intensity": 16, "raman_active": false, "kinetic_energy": "H 70%, C 27%", "motion": "bends C₇H₃O₆N₂ groups"}, {"frequency_cm-1": 1083, "symmetry": "Bg", "relative_intensity": null, "raman_active": true, "kinetic_energy": "H 69%, C 27%", "motion": "bends C₇H₃O₆N₂ groups"}, {"frequency_cm-1": 1098, "symmetry": "Au (∥ b)", "relative_intensity": 7, "raman_active": false, "kinetic_energy": "H 71%, C 26%", "motion": "bends C₇H₃O₆N₂ groups"}, {"frequency_cm-1": 1099, "symmetry": "Ag", "relative_intensity": null, "raman_active": true, "kinetic_energy": "H 71%, C 26%", "motion": "bends C₇H₃O₆N₂ groups"}, {"frequency_cm-1": 1201, "symmetry": "Au (∥ b)", "relative_intensity": 1, "raman_active": false, "kinetic_energy": "C 85%", "motion": "stretches C–C"}, {"frequency_cm-1": 1201, "symmetry": "Ag", "relative_intensity": null, "raman_active": true, "kinetic_energy": "C 86%", "motion": "stretches C–C"}, {"frequency_cm-1": 1232, "symmetry": "Bu (⊥ b)", "relative_intensity": 0, "raman_active": false, "kinetic_energy": "H 80%, C 20%", "motion": "bends C₇H₃O₆N₂ groups"}, {"frequency_cm-1": 1232, "symmetry": "Bg", "relative_intensity": null, "raman_active": true, "kinetic_energy": "H 80%, C 20%", "motion": "bends C₇H₃O₆N₂ groups"}, {"frequency_cm-1": 1338, "symmetry": "Bu (⊥ b)", "relative_intensity": 100, "raman_active": false, "kinetic_energy": "N 52%, O 45%", "motion": "stretches N–O symmetrically"}, {"frequency_cm-1": 1340, "symmetry": "Bg", "relative_intensity": null, "raman_active": true, "kinetic_energy": "N 52%, O 45%", "motion": "stretches N–O symmetrically"}, {"frequency_cm-1": 1360, "symmetry": "Ag", "relative_intensity": null, "raman_active": true, "kinetic_energy": "O 45%, N 35%, C 20%", "motion": "stretches N–O symmetrically"}, {"frequency_cm-1": 1363, "symmetry": "Au (∥ b)", "relative_intensity": 43, "raman_active": false, "kinetic_energy": "N 49%, O 45%", "motion": "stretches N–O symmetrically"}, {"frequency_cm-1": 1381, "symmetry": "Au (∥ b)", "relative_intensity": 27, "raman_active": false, "kinetic_energy": "C 53%, O 41%", "motion": "stretches C–O symmetrically"}, {"frequency_cm-1": 1396, "symmetry": "Ag", "relative_intensity": null, "raman_active": true, "kinetic_energy": "O 40%, C 39%, N 20%", "motion": "stretches C–O symmetrically"}, {"frequency_cm-1": 1398, "symmetry": "Bu (⊥ b)", "relative_intensity": 0, "raman_active": false, "kinetic_energy": "C 96%", "motion": "stretches C–C antisymmetrically"}, {"frequency_cm-1": 1403, "symmetry": "Bg", "relative_intensity": null, "raman_active": true, "kinetic_energy": "C 96%", "motion": "stretches C–C antisymmetrically"}, {"frequency_cm-1": 1433, "symmetry": "Bu (⊥ b)", "relative_intensity": 0, "raman_active": false, "kinetic_energy": "C 76%, H 18%", "motion": "stretches C–C"}, {"frequency_cm-1": 1436, "symmetry": "Bg", "relative_intensity": null, "raman_active": true, "kinetic_energy": "C 76%, H 19%", "motion": "stretches C–C"}, {"frequency_cm-1": 1462, "symmetry": "Au (∥ b)", "relative_intensity": 4, "raman_active": false, "kinetic_energy": "C 73%, H 18%", "motion": "stretches C–C"}, {"frequency_cm-1": 1464, "symmetry": "Ag", "relative_intensity": null, "raman_active": true, "kinetic_energy": "C 75%, H 19%", "motion": "stretches C–C"}, {"frequency_cm-1": 1532, "symmetry": "Bu (⊥ b)", "relative_intensity": 23, "raman_active": false, "kinetic_energy": "N 62%, O 28%", "motion": "stretches N–O antisymmetrically"}, {"frequency_cm-1": 1541, "symmetry": "Bg", "relative_intensity": null, "raman_active": true, "kinetic_energy": "N 61%, O 29%", "motion": "stretches N–O antisymmetrically"}, {"frequency_cm-1": 1546, "symmetry": "Au (∥ b)", "relative_intensity": 51, "raman_active": false, "kinetic_energy": "N 58%, O 27%", "motion": "stretches N–O antisymmetrically"}, {"frequency_cm-1": 1566, "symmetry": "Ag", "relative_intensity": null, "raman_active": true, "kinetic_energy": "N 52%, O 26%, C 20%", "motion": "stretches N–O antisymmetrically"}, {"frequency_cm-1": 1601, "symmetry": "Bu (⊥ b)", "relative_intensity": 7, "raman_active": false, "kinetic_energy": "C 82%", "motion": "stretches C–C"}, {"frequency_cm-1": 1603, "symmetry": "Bg", "relative_intensity": null, "raman_active": true, "kinetic_energy": "C 85%", "motion": "stretches C–C"}, {"frequency_cm-1": 1634, "symmetry": "Au (∥ b)", "relative_intensity": 7, "raman_active": false, "kinetic_energy": "C 88%", "motion": "stretches C–C antisymmetrically"}, {"frequency_cm-1": 1637, "symmetry": "Bu (⊥ b)", "relative_intensity": 63, "raman_active": false, "kinetic_energy": "C 78%, O 21%", "motion": "stretches C–O antisymmetrically"}, {"frequency_cm-1": 1640, "symmetry": "Ag", "relative_intensity": null, "raman_active": true, "kinetic_energy": "C 79%", "motion": "stretches C–C antisymmetrically"}, {"frequency_cm-1": 1645, "symmetry": "Bg", "relative_intensity": null, "raman_active": true, "kinetic_energy": "C 75%, O 21%", "motion": "stretches C–O antisymmetrically"}, {"frequency_cm-1": 3208, "symmetry": "Ag", "relative_intensity": null, "raman_active": true, "kinetic_energy": "H 92%", "motion": "stretches C–H"}, {"frequency_cm-1": 3209, "symmetry": "Au (∥ b)", "relative_intensity": 1, "raman_active": false, "kinetic_energy": "H 92%", "motion": "stretches C–H"}, {"frequency_cm-1": 3209, "symmetry": "Bg", "relative_intensity": null, "raman_active": true, "kinetic_energy": "H 92%", "motion": "stretches C–H"}, {"frequency_cm-1": 3209, "symmetry": "Bu (⊥ b)", "relative_intensity": 7, "raman_active": false, "kinetic_energy": "H 92%", "motion": "stretches C–H"}, {"frequency_cm-1": 3219, "symmetry": "Ag", "relative_intensity": null, "raman_active": true, "kinetic_energy": "H 92%", "motion": "stretches C–H"}, {"frequency_cm-1": 3219, "symmetry": "Au (∥ b)", "relative_intensity": 8, "raman_active": false, "kinetic_energy": "H 92%", "motion": "stretches C–H"}]}, "structure": {"cell": {"a": 10.058, "b": 18.461, "c": 7.391, "beta": 138.51}, "sites": [["Rb", "4e", 0, 0.0451, 0.25], ["C", "4e", 0, 0.6342, 0.25], ["C", "4e", 0, 0.7868, 0.25], ["C", "4e", 0, 0.869, 0.25], ["C", "8f", 0.0523, 0.251, 0.9592], ["C", "8f", 0.0542, 0.3262, 0.9568], ["O", "8f", 0.0128, 0.1006, 0.9145], ["O", "8f", 0.096, 0.4315, 0.1625], ["O", "8f", 0.2051, 0.3314, 0.3909], ["N", "8f", 0.1222, 0.366, 0.1857], ["H", "4e", 0, 0.5757, 0.25], ["H", "8f", 0.092, 0.222, 0.1218]], "relaxed_in": "r²SCAN+rVV10", "starting_structure": "a measured one from the Crystallography Open Database"}, "ground_state": {"method": "r²SCAN+rVV10", "program": "dft", "energy_above_hull_meV_per_atom": 508, "magnetic_order": "none"}, "notes_on_the_results": {"notes": ["The Born charges, as means over directions and each element's atoms, are 1.37 for Rb, 0.13 for C, −1.05 for O, 1.69 for N and 0.22 for H. A line's dipole needn't follow from the mean Born charges, since their principal values run from 1.04 to 1.59 for Rb, from −0.62 to 2.14 for C, from −2.10 to −0.37 for O and from 0.43 to 2.80 for N.", "The lowest vibration at Γ, at 19 cm⁻¹, is too near zero to tell whether the crystal would distort.", "The remaining notes are on the crystal's structure and ground state.", "Its volume ends 6% smaller than in the measured structure from which it began."]}, "run_times": {"this_property": ["r²SCAN+rVV10 finite-difference Γ-point phonons with their ground state (38 atoms, 32 k-points): 12 min on 16 vCPUs (Intel Xeon).", "r²SCAN DFPT permittivity and Born charges with their ground state (38 atoms, 32 k-points, further k-points of its own for the field's response): 28 s on 16 vCPUs (AMD EPYC).", "Together these used 3.3 vCPU-hours."]}}